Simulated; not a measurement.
{"formula": "SrCuTeF", "space_group": "P4/nmm", "property": "point defect", "of": {"defect": "Te on F's site"}, "method": {"name": "HSE06 supercell at one k-point, with the atoms held where r²SCAN left them after a search in PBEsol, and corrected for its size", "program": "VASP 6.6.1, with our DFT code for the band gap and the permittivities, and pydefect 0.10.1 for the correction", "known_error": "This sort of defect wasn't checked systematically, but donors' levels deeper than 0.1 eV were 0.3 eV from measured ones on average, and anion vacancies' 0.5 eV."}, "notes": ["Charges from +1 to −1 were calculated, in a supercell of 48 atoms whose images lie 9.5 Å apart. There, at one mean-value k-point, away from Γ, VASP relaxed nine defect structures with PBEsol, and then, with r²SCAN, the best at each charge that the defect held. A relaxation stops, often at its first step in the second functional, once it is predicted to gain under 4 meV more in the first or 8 meV in the second, and that gain is counted. One that runs out of steps may have up to 50 meV left. The size correction (after Kumagai and Oba) uses a static permittivity of 12.1 to 13.1 by axis.", "Only the nearest neighbours are listed, so longer bonds may be left out.", "The remaining notes are on the crystal's structure and ground state.", "r²SCAN puts Cu's and Ag's filled d levels too high, so such a compound's gap is typically 0.6 to 1.1 eV too narrow, and can close.", "With spin–orbit coupling a gap in r²SCAN is usually too narrow, so it needn't be nearer the real one than the gap without."], "caution": "Some of these results are doubtful; see the notes after them.", "values": {"host_band_gap_eV": 2.54, "stable_charges": [0, -1], "transition_levels": [{"charges": "0/-1", "above_valence_band_eV": null, "below_conduction_band_eV": null}]}, "structure": {"origin_choice": 2, "cell": {"a": 4.24, "c": 9.206}, "sites": [["Sr", "2c", 0.25, 0.25, 0.3542], ["Cu", "2a", 0.75, 0.25, 0], ["Te", "2c", 0.25, 0.25, 0.8262], ["F", "2b", 0.75, 0.25, 0.5]], "relaxed_in": "r²SCAN", "starting_structure": "a calculated one from the Materials Project"}, "ground_state": {"method": "r²SCAN", "program": "our DFT code", "energy_above_hull_meV_per_atom": 11, "magnetic_order": "none"}, "notes_on_the_results": {"notes": ["VASP then ran HSE06 on three of the defect's structures and on the perfect cell, with the atoms held. Those are the states that were stable in r²SCAN or might become so, and the hybrid hasn't tested any other charge. The valence-band top is the perfect cell's highest level, moved by r²SCAN's step from its k-point to the true top, and the gap of 2.5 eV is HSE06's by our DFT code. These values leave out spin–orbit coupling, which narrows the ground state's gap by 0.15 eV.", "A carrier is widely spread in the hybrid. In so small a cell its exchange with itself and the size correction then make its level too deep, so that isn't settled. In our tests such acceptors came out 0.15 to 0.35 eV deeper than measured.", "A charge of +1 isn't counted, since its last carriers are probably the band's own, which only so small a cell holds near the defect.", "As the Fermi level rises through the gap, the defect's charge seems to go from +1 to 0, then −1. (+1/0) isn't settled, and came out 0.15 eV above the valence-band top and 2.40 eV below the conduction-band bottom. (0/−1) isn't settled, and came out 0.50 eV above the valence-band top and 2.04 eV below the conduction-band bottom.", "Counting from the valence-band top, the study from r²SCAN's energies, in the same gap, has (0/−1) at 0.20 eV.", "At a charge of −1, it has 4 Sr at 2.94 to 2.97 Å, 4 F at 3.18 to 3.40 Å and 1 Te at 3.53 Å, where F had 4 Sr at 2.51 Å, 4 F at 3.00 Å and 1 Te at 3.68 Å. At a charge of 0, with one unpaired electron and 33% of the atoms' spin on one Te, it has 4 Sr at 2.93 to 3.04 Å, 4 F at 3.09 to 3.56 Å and 2 Te at 3.41 to 3.44 Å, where F had 4 Sr at 2.51 Å and 4 F at 3.00 Å, and lies 0.5 Å off the site, and one F atom has moved 0.9 Å away from the defect's site. At a charge of +1, it has 4 Sr at 2.94 to 3.12 Å, 3 F at 3.06 to 3.37 Å and 2 Te at 3.18 to 3.44 Å, where F had 4 Sr at 2.51 Å and 4 F at 3.00 Å (of which 1 F is now 3.63 Å away), and lies 0.6 Å off the site, and one F atom has moved 0.9 Å away from the defect's site.", "At a charge of +1 and 0 a carrier has a wide orbital, which in so small a cell gains up to 0.13 eV too much by exchange with itself, so it may be bound that much less.", "HSE06 often makes so wide a gap too narrow, by a few tenths of an eV or, in the widest, by over 2 eV, so levels may lie further from one edge or both than is given, and one just inside the true gap may be missed."]}, "run_times": {"this_property": ["Our DFT code, r²SCAN single point (8 atoms, 64 k-points): 6 s on 4 vCPUs (AMD EPYC).", "Our DFT code, HSE06 single point (8 atoms, 64 k-points): 17 s on 16 vCPUs (AMD EPYC).", "Our DFT code, r²SCAN single point with band energies (8 atoms, 128 k-points, bands at 4 k-points): 9 s on 4 vCPUs (AMD EPYC).", "Our DFT code, r²SCAN DFPT Γ-point phonons, permittivity and Born charges with their ground state (8 atoms, 100 k-points, further k-points of its own for the field's response): 28 s on 16 vCPUs (AMD EPYC).", "pydefect, finite-size charge corrections, 10 runs: 2 to 3 s each on 4 vCPUs (AMD EPYC), summing to 24 s.", "Its runs, timed or not, include those on the perfect crystal, and the semilocal search for the defect's structures."]}}